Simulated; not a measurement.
{"series": "HfO2 with 1 Sr on cation sites and 1 anion vacancy, in a cell of 32 formula units, as a (111) film", "what_changes": "the strain", "about": "These values are gathered from the members' own records, and the series may have further members that aren't given here. A pair of members is compared in the methods that have both. The methods disagree on it if two put it in opposite orders, each by more than any stated margin, and it's otherwise too close to tell if one is within that margin. Signs are counted likewise. A percentage is null where the mean size is within the margin. Agreement between methods doesn't show that they're right.", "quantities": [{"quantity": "the monoclinic (P2₁/c) phase's energy over that of the polar phase in the film's named orientation, in meV per formula unit"}, {"quantity": "the tetragonal (P4₂/nmc) phase's energy over that of the polar phase in the film's named orientation, in meV per formula unit"}, {"quantity": "the best-oriented polar phase's energy over that of the polar phase in the film's named orientation, in meV per formula unit"}, {"quantity": "the polar phase's gap, in eV", "methods_and_checks": ["DFT, from structures that the learned potential PET-MAD proposed. Each semilocal functional has its own relaxations, and any other method is a single point on those of r²SCAN+rVV10. A film is a bulk cell, strained from its own composition's stress-free polar phase. The gap counts a defect's level. The nearest checks against measurements follow. The HSE06 gap, against a film of Hf0.5Zr0.5O2: 6% too high on 1 value (mark 10%). This met our marks."], "agreement": {"margin": 0.03, "all methods": {"on_each_pair's_order": {"agree": 6, "disagree": 0, "too_close_to_tell": 15}}}}, {"quantity": "the barrier to uniform reversal by the tetragonal structure, in meV per formula unit"}, {"quantity": "the barrier to uniform reversal across the cation planes, in meV per formula unit"}, {"quantity": "the barrier on the lowest free path found, in meV per formula unit"}, {"quantity": "the polarisation that reverses by the tetragonal structure, in μC/cm²", "methods_and_checks": ["DFT, from structures that the learned potential PET-MAD proposed. Each semilocal functional has its own relaxations, and any other method is a single point on those of r²SCAN+rVV10. A film is a bulk cell, strained from its own composition's stress-free polar phase. The nearest checks against measurements follow, for r²SCAN+rVV10. The polarisation by the tetragonal route, against spontaneous ones inferred from Y-doped HfO2 films: 12% off on 3 values (mark 20%). This met our marks. That polarisation, against √3 times the remanent one of (111) HfO2 films with Ce, Y or Zr: 2.1 times as large on 5 values (mark 20%); the changes are 46% off; 2 of 2 go the right way. This missed our marks. A remanent value counts only the part of a film that is polar and switches."]}, {"quantity": "the polarisation that reverses across the cation planes, in μC/cm²", "methods_and_checks": ["DFT, from structures that the learned potential PET-MAD proposed. Each semilocal functional has its own relaxations, and any other method is a single point on those of r²SCAN+rVV10. A film is a bulk cell, strained from its own composition's stress-free polar phase. The nearest checks against measurements follow, for r²SCAN+rVV10. The polarisation by the tetragonal route, against spontaneous ones inferred from Y-doped HfO2 films: 12% off on 3 values (mark 20%). This met our marks. That polarisation, against √3 times the remanent one of (111) HfO2 films with Ce, Y or Zr: 2.1 times as large on 5 values (mark 20%); the changes are 46% off; 2 of 2 go the right way. This missed our marks. A remanent value counts only the part of a film that is polar and switches."], "agreement": {"all methods": {"on_each_pair's_order": {"agree": 21, "disagree": 0}}}}]}